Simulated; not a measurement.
{"formula": "RbH", "space_group": "Fm-3m", "property": "relaxed structure and ground state", "method": {"name": "r²SCAN", "program": "VASP 6.6.1", "in_general": "The crystal is relaxed with density functional theory in VASP, a plane-wave PAW code, using r²SCAN, a meta-GGA functional, with spin. DFT starts from a learned potential's guess (PET-MAD or PET-OMat) where that lies near the starting structure, and from the starting structure too where the guess goes far. A few collinear magnetic orders are tried wherever a moment survives, and the relaxation keeps the starting symmetry unless such an order lowers it. All this is at 0 K, for perfectly ordered crystals, without zero-point energy, spin–orbit coupling, a Hubbard U or long-range dispersion forces. VASP gives the energies, forces and stresses, and our own optimiser moves the atoms and the cell, with the stress corrected for the finite cutoff."}, "structure": {"cell": {"a": 6.008}, "sites": [["Rb", "4a", 0, 0, 0], ["H", "4b", 0.5, 0.5, 0.5]], "relaxed_in": "r²SCAN", "starting_structure": "a measured one, of the deuterated compound, from the Crystallography Open Database", "before_relaxation": {"space_group": "Fm-3m", "cell": {"a": 6.026}, "sites": [["Rb", "4a", 0, 0, 0], ["H", "4b", 0.5, 0.5, 0.5]]}}, "values": {"volume_Å3_per_atom": 27.1, "density_g_per_cm3": 2.65, "formation_energy_eV_per_atom": -0.258, "cohesive_energy_eV_per_atom": 1.8, "band_gap_eV": 3.33, "least_direct_gap_eV": 3.33, "magnetic_order": "none"}, "measured": ["Measured at 298 K: a = 6.026 Å (Fahlquist et al., Journal of the American Chemical Society, 2011; COD 4106785). That crystal had deuterium in place of hydrogen. The relaxed volume is 0.9% smaller."], "notes_on_the_results": {"notes": ["Relaxed RbH: space group Fm-3m, 2 atoms in the primitive cell, 27.10 Å³ per atom, 2.65 g/cm³", "Neighbours: Rb has 6 H at 3.00 Å [RbH₆ octahedron]. H has 6 Rb at 3.00 Å.", "Formation energy: −0.258 eV per atom, from bcc Rb (space group Im-3m) and H₂ molecules.", "Cohesive energy: 1.80 eV per atom, from free atoms. The elements' own are Rb 0.75, H 2.33.", "Magnetism: no moments survive from a start with parallel spins.", "Band gap (r²SCAN): 3.33 eV, direct, at L."]}, "run_times": {"this_calculation": ["VASP, r²SCAN single point (2 atoms, 5×5×5 k-mesh, spin-polarised, light settings): 56 s on 4 vCPUs (AMD EPYC).", "The learned potential PET-OMat, finite-difference Hessian to precondition DFT's relaxation, 2 runs (2 atoms): 6 to 8 s each on 4 vCPUs (Intel Xeon).", "VASP, r²SCAN relaxation, 2 runs (2 atoms, 3 steps): 47 s (5×5×5 k-mesh) and 53 s (7×7×7 k-mesh) on 4 vCPUs (AMD EPYC).", "VASP, r²SCAN single point with band energies (2 atoms, 6×6×6 k-mesh, bands at 50 k-points): 29 s on 4 vCPUs (AMD EPYC).", "Together these used 13 vCPU-minutes."]}}